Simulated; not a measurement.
{"formula": "AgAlO2", "space_group": "P6_3/mmc", "property": "lattice thermal conductivity", "of": {"temperature_K": 600}, "method": {"name": "the phonons' Boltzmann equation with three-phonon, four-phonon and isotope scattering, and wave-like tunnelling between branches, on forces from r²SCAN", "program": "The DFT code, phono3py 4.13 and FourPhonon 1.3, with our own scripts for the force constants", "known_error": "In our test of r²SCAN near 300 K on 44 crystals that are bonded in three dimensions, it lay typically 13% above single crystals' measured values and 50% above polycrystals', and one in ten was off by a factor of 2."}, "notes": ["The crystal is taken as perfectly ordered, and any mixing of its elements on one kind of site, as in a solid solution, would usually lower the conductivity, and greatly if their masses differ widely.", "The conductivity is a mean over directions, for the perfect lattice as it is at 0 K, whether or not that survives to this temperature.", "The force constants were fitted to the forces in 78 randomly displaced supercells, with Born charges found by perturbation theory with r²SCAN.", "The strongest bonds set the cubic forces' share, which says little of a loosely held atom.", "The carriers' medians are weighted by the heat that each mode carries, and that of the free path needn't be the product of the other two. These medians follow whichever modes still carry the heat, so more scattering can raise them.", "Branches are counted from the lowest at each wavevector.", "The phonons' mesh has 1,445 wavevectors, and a listed mode's share of the heat is that of all its equivalent wavevectors together. The modes nearest Γ also stand for the longer waves that the mesh misses, so their shares, and those of the lowest frequencies, depend on the mesh. The four-phonon rates are sampled at random, so the lifetime and share of a mode that is scattered mostly that way can be far off.", "Tunnelling between branches is in the conductivity, and is left out of the shares of the heat and of the medians. Tunnelling isn't calculated again for any figure in grains, with one isotope or without four-phonon scattering.", "The grains' walls are taken to scatter every phonon.", "Wavevectors q are in the reciprocal axes of the conventional cell.", "The remaining notes are on the crystal's structure and ground state.", "r²SCAN puts Cu's and Ag's filled d levels too high, so such a compound's gap is typically 0.8 to 1.5 eV too narrow, and can close."], "structure": {"cell": {"a": 2.88, "c": 12.26}, "sites": [["Ag", "2c", "1/3", "2/3", 0.25], ["Al", "2a", 0, 0, 0], ["O", "4f", "1/3", "2/3", 0.0779]], "relaxed_in": "r²SCAN", "starting_structure": "a measured one from the Crystallography Open Database"}, "values": {"conductivity_W_per_m_K": 18, "conductivity_by_axis_W_per_m_K": {"a": 19, "b": 19, "c": 16}, "isotopically_pure_conductivity_W_per_m_K": 18, "conductivity_in_100_nm_grains_W_per_m_K": 14, "lattice_thermal_diffusivity_mm2_per_s": 5.3, "isochoric_heat_capacity_MJ_per_m3_K": 3.45, "heat_carriers": {"median_free_path_nm": 16, "median_speed_km_per_s": 5.1, "median_lifetime_ps": 3.2, "percent_of_heat_capacity_that_carries_half_the_heat": 4.4}, "frequency_below_which_heat_is_carried_cm-1": {"50%": 137, "90%": 413}, "percent_of_heat_by_frequency_cm-1": {"0 to 50": 9, "50 to 100": 26, "100 to 150": 20, "150 to 200": 9, "200 to 250": 6, "250 to 300": 7, "300 to 350": 5, "350 to 400": 8, "400 to 450": 5, "450 to 500": 1, "over 500": 4}, "percent_of_heat_by_branch": {"1": 6, "2": 10, "3": 8, "4": 6, "5": 9, "6": 9, "7 to 24": 53}, "modes_that_carry_the_most_heat": [{"branch": 6, "at": "q = (1/17, 0, 2/5)", "equivalent_wavevectors": 12, "frequency_cm-1": 96, "speed_km_per_s": 7.8, "lifetime_ps": 16, "percent_of_heat": 2.5}, {"branch": 2, "at": "q = (1/17, 1/17, 1/5)", "equivalent_wavevectors": 12, "frequency_cm-1": 52, "speed_km_per_s": 6.5, "lifetime_ps": 18, "percent_of_heat": 2.1}, {"branch": 5, "at": "q = (0, 0, 1/5)", "equivalent_wavevectors": 2, "frequency_cm-1": 49, "speed_km_per_s": 8.9, "lifetime_ps": 54, "percent_of_heat": 2.1}, {"branch": 5, "at": "q = (1/17, 1/17, 2/5)", "equivalent_wavevectors": 12, "frequency_cm-1": 98, "speed_km_per_s": 7.2, "lifetime_ps": 12, "percent_of_heat": 1.6}, {"branch": 2, "at": "q = (2/17, 0, 1/5)", "equivalent_wavevectors": 12, "frequency_cm-1": 55, "speed_km_per_s": 6.3, "lifetime_ps": 14, "percent_of_heat": 1.5}, {"branch": 2, "at": "q = (2/17, 1/17, 1/5)", "equivalent_wavevectors": 24, "frequency_cm-1": 63, "speed_km_per_s": 5.3, "lifetime_ps": 9.9, "percent_of_heat": 1.4}, {"branch": 7, "at": "q = (1/17, 0, 1/5)", "equivalent_wavevectors": 12, "frequency_cm-1": 100, "speed_km_per_s": 8.3, "lifetime_ps": 7.5, "percent_of_heat": 1.3}, {"branch": 4, "at": "q = (1/17, 0, 1/5)", "equivalent_wavevectors": 12, "frequency_cm-1": 55, "speed_km_per_s": 5.6, "lifetime_ps": 10, "percent_of_heat": 1.2}], "heat_capacity_weighted_anharmonic_linewidth_percent_of_frequency": 2.1, "cubic_forces_at_classical_thermal_displacements_percent_of_harmonic": 21, "four_phonon_percent_of_heat_carrying_phonons_scattering": 17, "tunnelling_percent_of_conductivity": 2}, "ground_state": {"method": "r²SCAN", "program": "dft", "energy_above_hull_meV_per_atom": 0, "magnetic_order": "none"}, "notes_on_the_results": {"notes": ["The conductivity would be 39% higher without four-phonon scattering, and 4% lower in the relaxation-time approximation. The rise without four-phonon scattering is more than those collisions' share suggests, partly since it rests on modes with little other scattering, which are sampled coarsely.", "Our own correction for the longest sound waves, which phono3py's mesh samples poorly, gives 3% of the conductivity.", "A separate calculation of its harmonic spectrum, by frozen waves, found no imaginary mode at its own wavevectors."]}, "run_times": {"this_property": ["Drawing of randomly displaced supercells: 1 s on 4 vCPUs (AMD EPYC).", "r²SCAN single point, 44 runs: from 7 s (24 atoms, 50 k-points) to 14 s (40 atoms, 24 k-points) on 16 vCPUs (AMD EPYC), summing to 8.2 min.", "r²SCAN single point, 38 runs: from 12 s (24 atoms, 32 k-points) to 26 s (32 atoms, 24 k-points) on 4 vCPUs (AMD EPYC), summing to 13 min.", "r²SCAN DFPT permittivity and Born charges with their ground state (8 atoms, 300 k-points, 300-point k-mesh for the density and further k-points of its own for the field's response): 9 s on 16 vCPUs (AMD EPYC).", "phono3py and FourPhonon, phonon Boltzmann transport with three-phonon scattering and randomly sampled four-phonon processes, after a fit of force constants to given forces (8 atoms, 1,445 three-phonon q-points): 2.4 min on 16 vCPUs (Intel Xeon).", "Together these used 3.7 vCPU-hours."]}}